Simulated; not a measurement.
{"formula": "Fr2RbTlCl6", "space_group": "Fm-3m", "property": "refractive index and optical absorption", "method": {"name": "r²SCAN+rVV10 by independent particles, moved to HSE06's gap, without excitons, local fields, phonons or spin–orbit coupling", "program": "dft", "known_error": "In our tests on 54 crystals with direct gaps over 1.2 eV, it missed the refractive index measured below the gap by 3% on average, while Abbe numbers were about a quarter too high, and absorption near the edge was often only half the measured."}, "notes": ["If p, d or f levels of Tl form a band edge, spin–orbit coupling mixes them, which can brighten a weak or forbidden transition, though not one that parity forbids.", "The onsets share the error of HSE06's gap. In our tests on 150 semiconductors to which it gave 1 to 4 eV, HSE06 missed the measured gap by 0.3 eV on average, and was up to about 1 eV too narrow in ionic ones.", "The remaining notes are on the crystal's structure and ground state.", "Nearly all the compounds of Fr from which the hull is built are copies of like elements' compounds, so a missing competing phase is likelier than usual.", "The gap of a halide in r²SCAN+rVV10 is typically 25 to 35% too narrow, by our tests."], "structure": {"cell": {"a": 11.23}, "sites": [["Fr", "8c", 0.25, 0.25, 0.25], ["Rb", "4a", 0, 0, 0], ["Tl", "4b", 0.5, 0.5, 0.5], ["Cl", "24e", 0.2702, 0, 0]], "relaxed_in": "r²SCAN+rVV10", "starting_structure": "a guess, made by putting other elements into another crystal's structure, with its cell estimated from like compounds, by learned potentials and a fit to DFT's volumes"}, "values": {"refractive_index_at_long_wavelengths": 1.71, "electronic_permittivity": 2.92, "refractive_index_at_589_nm": 1.74, "abbe_number": 29, "onset_of_direct_absorption_at_1_per_μm_eV": 4.17, "onset_above_band_gap_eV": 0.36, "onset_of_direct_absorption_at_10_per_μm_eV": 4.45, "direct_absorption_at_589_nm_per_μm": 0, "efficiency_of_an_ideal_solar_cell_0.5_μm_thick_by_direct_absorption_percent": 0.0}, "ground_state": {"method": "r²SCAN+rVV10", "program": "dft", "energy_above_hull_meV_per_atom": 21, "magnetic_order": "none"}, "notes_on_the_results": {"notes": ["Every transition is moved up by 0.86 eV, which makes the least direct gap 3.91 eV, as in HSE06. The band gap in HSE06 is 3.81 eV, and without phonons nothing is absorbed between the two.", "The transition across r²SCAN+rVV10's least direct gap, at Γ, is forbidden or nearly so: its Kane energy 2|p|²/m is under 0.01 eV. The first transition at that point whose mean Kane energy is 1 eV or more lies 0.29 eV higher.", "Up to 11 eV, the mean ε₂, smoothed by 0.1 eV, has peaks of 1.7 at 4.8 eV, 4.7 at 6.3 eV, 4.0 at 8.9 eV and 3.0 at 10.4 eV."]}, "run_times": {"this_property": ["HSE06 single point with band energies (10 atoms, 16 k-points, bands at 2 k-points): 16 s on 16 vCPUs (Intel Xeon).", "r²SCAN+rVV10 single point with independent-particle optics, 2 runs (10 atoms, 4×4×4 k-mesh): 50 s (1 k-point for the optics, 25 empty bands) and 6.0 min (61 empty bands, k·p interpolation between the k-points) on 4 vCPUs (Intel Xeon).", "Together these used 32 vCPU-minutes."]}}